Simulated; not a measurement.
{"formula": "Sr2MgMoO6", "space_group": "I4/m", "property": "point defect", "of": {"defect": "Mg vacancy"}, "method": {"name": "HSE06 supercell at one k-point, with the atoms held where r²SCAN left them after a search in PBEsol, and corrected for its size", "program": "VASP 6.6.1, with our DFT code for the band gap and the permittivities, and pydefect 0.10.1 for the correction"}, "notes": ["Charges from +4 to −2 were calculated, in a supercell of 60 atoms whose images lie 9.6 Å apart. There, at one mean-value k-point, away from Γ, VASP relaxed 46 defect structures with PBEsol, and then, with r²SCAN, the best at each charge that the defect held. A relaxation stops, often at its first step in the second functional, once it is predicted to gain under 4 meV more in the first or 8 meV in the second, and that gain is counted. One that runs out of steps may have up to 50 meV left. The size correction (after Kumagai and Oba) uses a static permittivity of 21 to 25 by axis.", "Only the nearest neighbours are listed, so longer bonds may be left out.", "In such a compound of Mo, HSE06's gap may be too wide as well as too narrow, and the levels' depths err with it.", "The remaining notes are on the crystal's structure and ground state.", "A measured crystal that otherwise matches it is reported with a distortion to a lower symmetry, which the calculated one lacks.", "The gap in r²SCAN is typically 20 to 30% too narrow, by our tests."], "caution": "Some of these results are doubtful; see the notes after them.", "structure": {"cell": {"a": 5.559, "c": 7.959}, "sites": [["Sr", "4d", 0, 0.5, 0.25], ["Mg", "2a", 0, 0, 0], ["Mo", "2b", 0, 0, 0.5], ["O", "4e", 0, 0, 0.259], ["O", "8h", 0.2239, 0.2946, 0]], "relaxed_in": "r²SCAN", "starting_structure": "a measured one from the Crystallography Open Database"}, "values": {"host_band_gap_eV": 3.54, "stable_charges": [4, 2, -2], "further_charges_may_be_stable": true, "transition_levels": [{"charges": "+4/+2", "above_valence_band_eV": 1.27, "below_conduction_band_eV": 2.27}, {"charges": "+2/-2", "above_valence_band_eV": 1.42, "below_conduction_band_eV": 2.12}]}, "ground_state": {"method": "r²SCAN", "program": "our DFT code", "energy_above_hull_meV_per_atom": 0, "magnetic_order": "none"}, "notes_on_the_results": {"notes": ["VASP then ran HSE06 on seven of the defect's structures and on the perfect cell, with the atoms held. Those are the states that were stable in r²SCAN or might become so, and the hybrid hasn't tested any other charge. The valence-band top is the perfect cell's highest level, moved by r²SCAN's step from its k-point to the true top, and the gap of 3.5 eV is HSE06's by our DFT code.", "As the Fermi level rises through the gap, the defect's charge goes from +4 to +2, then −2. (+4/+2) lies 1.27 eV above the valence-band top and 2.27 eV below the conduction-band bottom. It takes more than one electron at once (negative U), and there the charge +3 lies 0.18 eV higher. (+2/−2) lies 1.42 eV above the valence-band top and 2.12 eV below the conduction-band bottom. It takes more than one electron at once (negative U), and there the charge +1 lies 0.16 eV higher, 0 lies 0.68 eV higher and −1 lies 0.59 eV higher.", "Counting from the valence-band top, the study from r²SCAN's energies, in the same gap, has (+4/+2) at 1.17 eV; (+2/−2) at 1.31 eV.", "At a charge of −2, its 6 nearest O (at first 2.06 Å away) move about 0.1 Å outwards. At a charge of +2, one O atom nearby moves 1.8 Å, and then has 2 O at 1.47 Å. At a charge of +4, one O atom nearby moves 2.0 Å, into the empty site, and then has 2 O at 1.42 to 1.49 Å, while one other O atom moves 1.3 Å, and 4 atoms have between them formed 3 O–O bonds of 1.42 to 1.49 Å.", "At a charge of +1, HSE06 leaves a force of 1.8 eV/Å, net of any in the perfect cell, on an atom of a localised state that misses being stable by 0.16 eV, so that state might gain up to some tenths of an eV by relaxing.", "At a charge of +4 and +2 at least one starting structure didn't settle, or rearranged the whole cell, and is left out. At a charge of 0 or above, the vacancy's holes can bond the anions around it in many ways. So further starting structures brought those anions together, or moved one towards the empty site. The most promising new structures, if any, were also relaxed in r²SCAN, and count where it finds them clearly lower. A still lower one isn't ruled out.", "The study in r²SCAN has these doubts, which the hybrid hasn't tested. With the Fermi level at the valence-band top, Mo on Mg's site and a distant vacancy of Mo together cost 4.3 eV less, so there this vacancy may turn into such a pair.", "The remaining notes are on the crystal's structure and ground state.", "The crystal's relaxation began in space group P-1 with 10 atoms in the primitive cell, and ended within 0.03 Å of the higher symmetry of space group I4/m."], "on_the_method": {"known_error": "This sort of defect wasn't checked systematically, but donors' levels deeper than 0.1 eV were 0.3 eV from measured ones on average, and anion vacancies' 0.5 eV."}}, "run_times": {"this_property": ["Our DFT code, r²SCAN single point (10 atoms, 4×4×4 k-mesh): 7 s on 4 vCPUs (AMD EPYC).", "Our DFT code, r²SCAN single point (10 atoms, 7×7×7 k-mesh): 10 s on 16 vCPUs (AMD EPYC).", "Our DFT code, HSE06 single point with band energies (10 atoms, 4×4×4 k-mesh, bands at 1 k-point): 35 s on 16 vCPUs (AMD EPYC).", "Our DFT code, r²SCAN single point with band energies (10 atoms, 210 k-points, bands at 4 k-points): 16 s on 4 vCPUs (AMD EPYC).", "Our DFT code, r²SCAN DFPT Γ-point phonons, permittivity and Born charges with their ground state (10 atoms, 5×5×5 k-mesh, further k-points of its own for the field's response): 34 s on 16 vCPUs (AMD EPYC).", "pydefect, finite-size charge corrections, 53 runs: 2 to 4 s each on 4 vCPUs (AMD EPYC), summing to 2.3 min.", "Its runs, timed or not, include those on the perfect crystal, and the semilocal search for the defect's structures."]}}